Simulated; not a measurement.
{"formula": "RaWO4", "space_group": "I4_1/a", "property": "electric field gradients and quadrupole couplings", "method": {"name": "r²SCAN", "program": "dft", "known_error": "In our tests on 74 crystals, 83 quadrupole couplings of various elements lay typically 10% from the measured ones, and within 25% four times in five, though small ones can be far off."}, "notes": ["The gradients are for atoms at rest. Vzz is the tensor's principal value of largest size. A coupling is the size of eQVzz/h, for the isotope's tabulated quadrupole moment Q (Stone, IAEA, INDC(NDS)-0833, 2021).", "Spin–orbit coupling is left out, which can move the gradients at and beside W. In our tests it moved some heavy elements' by next to nothing, and Bi's in Bi₂Se₃ by over half.", "We haven't compared a gradient at Ra and W with measurement, so the known error doesn't cover it.", "The remaining notes are on the crystal's structure and ground state.", "Nearly all the compounds of Ra from which the hull is built are copies of like elements' compounds, so a missing competing phase is likelier than usual.", "In a wide-gap oxide of Ti, V, Nb, Ta, Mo or W, the gap in r²SCAN is typically 0 to 15% below the measured edge of absorption, by our tests."], "structure": {"origin_choice": 2, "cell": {"a": 5.739, "c": 13.101}, "sites": [["Ra", "4a", 0, 0.25, 0.125], ["W", "4b", 0, 0.25, 0.625], ["O", "16f", 0.1154, 0.0202, 0.7014]], "relaxed_in": "r²SCAN", "starting_structure": "a guess, made by putting other elements into another crystal's structure, with its cell estimated from like compounds, by learned potentials and a fit to DFT's volumes"}, "values": {"sites": {"Ra": {"Vzz_1e21_V_per_m2": -13.9, "asymmetry": 0.0}, "W": {"Vzz_1e21_V_per_m2": 8.16, "asymmetry": 0.0}, "O": {"Vzz_1e21_V_per_m2": 1.63, "asymmetry": 0.34, "Vzz_axis": "towards a neighbouring W", "isotope": "17O", "quadrupole_coupling_size_MHz": 1.01, "highest_NQR_line_MHz": 0.295}}}, "ground_state": {"method": "r²SCAN", "program": "dft", "energy_above_hull_meV_per_atom": 0, "magnetic_order": "none"}, "notes_on_the_results": {"notes": ["By Löwdin's projections, O's p orbital along the axis of Vzz holds 1.56 electrons, and the two across it 1.65 each on average. These counts move charge from anions to cations, so they compare only between sites with like neighbours, and to about 0.03 electron. In our tests an imbalance of under 0.2 electron followed the gradient poorly."]}, "run_times": {"this_property": ["r²SCAN single point with electric field gradients (12 atoms, 200 k-points): 24 s on 4 vCPUs (Intel Xeon).", "r²SCAN single point (12 atoms, 200 k-points): 39 s on 4 vCPUs (Intel Xeon).", "Together these used 4.2 vCPU-minutes."]}}